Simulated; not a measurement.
{"what": "The least recoil energy that knocks NH₂ off a surface, as in sputtering and in the ion step of plasma atomic layer etching", "surface": "AlN(0001), with NH₂ on three in four of the top Al atoms and NH₃ on the rest", "kick": "It's given to the group NH₂, led by its N, along the outward normal. All its atoms get the same velocity, whereas a real collision usually hits one. Of a recoil of the N alone, only 87% would be the motion of the group as a whole, so its threshold could be quite different.", "series": "Other records change the material, its ending, the modifier, its coverage, the kicked atoms or the angle.", "method": "Born–Oppenheimer molecular dynamics in plane-wave PAW DFT, with r²SCAN in VASP, a cutoff of 400 eV and no dipole correction. It has Γ alone, Gaussian smearing of 0.08 eV, whose free energy it follows, and the PAW files Al, H and N.", "search": "The kicked atoms are given one common velocity, and the rest start still, at 0 K. Velocity Verlet moves them on VASP's forces, with no thermostat and a time step that keeps each move under about 0.1 Å. As bonds stretch, the electrons are solved again from spin-polarised starts, and a lower state is taken. A trial near the threshold then goes back to about where that state became the lower. The energy that it still gains is added to the outward motion of the kicked atoms and their ligands. A trial ends once the leading atom has turned back, or has come clear, with whatever it carries, by 2.5 Å more than the covalent radii's sum and at least 4 Å, or by 0.8 Å less once it's over the whole slab and pulled by under 0.2 eV/Å. One that does neither in 1.6 ps or 700 steps, or that nears the slab's next image, counts as not leaving. One that is clear counts as leaving if it has energy to spare. That is its kinetic energy along the normal, less the binding that remains and the numerical drift of the total energy, of which a hot molecule, or one with atoms that weren't kicked, is charged only its rise's share. The binding comes from the slab and the fragment calculated apart, each neutral and as it stands. Kicks are tried until one that takes it off and one that doesn't lie within 6%. That assumes that a stronger kick never does less, which can fail where the atom runs into others or can take them with it. Where that seemed likely, a weaker kick was tried too.", "limits": "This is one site and one direction, and counts only the first flight. What leaves is taken to be neutral, and the electrons stay in their lowest state that was found. Their total spin is free to change, which a real flight may be too quick for, and would then cost more. There are no vibrations, which would spread the threshold, and no spin–orbit coupling, which would lower it for a heavy open-shell atom. It isn't the ion energy at which sputtering begins, since an ion passes on only part of its energy, and that has to be turned outwards.", "check_against_measurements": "Three thresholds in r²SCAN were checked against electron-beam damage. A threshold's largest part is the energy to free an atom, which was checked by 24 elements' cohesive energies, without zero-point or spin–orbit terms. In r²SCAN those are a mean of 0.36 eV (6%) off, and the differences between elements 0.51 eV (25%), of which 94% have the right sign. The three thresholds meet the marks that were set beforehand, and those differences miss theirs, of 20%. Neither check has a surface of this sort, so it's unchecked.", "slab": "Al₄₈H₃₆N₆₀, over 100 Å². The slab was cut from the bulk crystal, with 4 bilayers, and H on three in four of the back's N atoms, which fills its bands. The lowest 2 bilayers and those H are held. The best arrangements from annealing with the learned potential PET-MAD-S were at most 0.01 eV lower in DFT. The slab is undoped, so the field of the crystal's spontaneous polarisation isn't screened by carriers. Its lowest empty level lies at its back, which narrows its gap and can take an adsorbate's electron. Its lattice is r²SCAN+rVV10's, from our DFT code. Its free atoms were relaxed in r²SCAN in VASP, to a largest force of 0.03 eV/Å.", "threshold_in_r²SCAN": {"eV": 5.31, "between_eV": [5.033, 5.31], "found": "where the spare energy vanishes, by interpolation", "the_N_leaves_just_above_it_as": "NH₂", "ratio_to_the_frozen_removal_energy": 1.17}, "the_kicked_atoms": {"about": "In r²SCAN, before the kick. Bonds are judged by distance, up to 1.25 times the covalent radii's sum, but none is counted between a compound's cations, and only one for an H on a non-metal. Bader's charges scatter by about 0.1 e between like atoms.", "kicked_mass_Da": 16.0, "depth_of_the_N_under_the_highest_atom_Å": 0.57, "bonds_to_the_rest_Å": {"N–Al": [1.85]}, "bonds_within_the_group_Å": {"N–H": [1.01, 1.01]}, "Bader_charges_e": {"the_kicked_N": -1.58, "the_whole_group": -0.78, "mean_of_the_atoms_that_hold_it": {"Al": 2.4}}, "the_slab's_gap_on_these_k_points_eV": 3.3}, "frozen_removal_energy": {"about": "The energy to take the kicked atoms far away with every atom frozen, theirs and the slab's, as single points on the r²SCAN structure. The slab and the free atoms are each neutral, and each the lowest that a few starting spins led to. The other methods start from r²SCAN's electronic states, and only rVV10 has long-range dispersion. Nothing relaxes, so it's more than a desorption energy.", "eV": {"r²SCAN": 4.54, "r²SCAN+rVV10": 4.68, "PBEsol": 4.83, "RPBE": 3.92, "HSE06": 4.46}, "the_methods": "agree that it costs energy", "spread_eV": 0.91, "spread_%_of_r²SCAN's": 20.2, "moments_in_r²SCAN_μB": {"free NH₂": 1, "the slab that is left": 1.0}}, "trials_in_r²SCAN": [{"kick_eV": 5.033, "outcome": "NH₂ comes clear, but would fall back", "after_fs": 114, "steps_calculated": 78, "highest_rise_of_the_group's_centre_Å": 4.12, "kinetic_energy_along_the_normal_eV": 0.29, "binding_that_remains_eV": 0.46, "spare_eV": -0.27, "gained_by_changes_of_spin_state_eV": 0.01, "drift_of_the_total_energy_%_of_the_kick": 2.0}, {"kick_eV": 5.31, "outcome": "NH₂ leaves", "after_fs": 96, "steps_calculated": 67, "highest_rise_of_the_group's_centre_Å": 4.11, "kinetic_energy_along_the_normal_eV": 0.61, "binding_that_remains_eV": 0.5, "spare_eV": 0.0, "gained_by_changes_of_spin_state_eV": 0.02, "drift_of_the_total_energy_%_of_the_kick": 2.0}, {"kick_eV": 6.655, "outcome": "NH₂ leaves", "after_fs": 56, "steps_calculated": 43, "highest_rise_of_the_group's_centre_Å": 3.56, "kinetic_energy_along_the_normal_eV": 2.07, "binding_that_remains_eV": 0.28, "spare_eV": 1.7, "gained_by_changes_of_spin_state_eV": 0.01, "drift_of_the_total_energy_%_of_the_kick": 1.4}], "the_slowest_flight_that_left": {"about": "In r²SCAN, after the kick of 5.31 eV. The rise, the kinetic energy and the pull are along the normal, for the centre of mass of the kicked atoms with any ligands that hung on them, less any that have broken away. Their moment is that within the PAW spheres, which hold only part of it.", "columns": ["fs", "rise_Å", "kinetic_energy_eV", "the_cell's_potential_energy_eV", "pull_back_eV_per_Å", "moment_μB"], "rows": [[6.83, 0.53, 4.31, 0.99, 2.51, 0.0], [14.23, 1.02, 3.17, 2.03, 2.05, 0.0], [22.91, 1.51, 2.29, 2.85, 1.49, 0.0], [33.41, 2.02, 1.61, 3.52, 1.24, 0.0], [45.41, 2.51, 1.19, 3.87, 0.66, 0.36], [60.41, 3.04, 0.92, 4.14, 0.4, 0.43], [75.41, 3.51, 0.75, 4.28, 0.31, 0.39], [93.41, 4.03, 0.62, 4.45, 0.22, 0.38]], "hardest_pull_eV_per_Å": 2.55, "at_a_rise_of_Å": 0.44, "as_NH₂_comes_clear": {"angle_from_the_normal_deg": 13, "kinetic_energy_of_its_sideways_motion_eV": 0.03, "kinetic_energy_of_its_rotation_and_vibration_eV": 0.03, "kinetic_energy_of_the_slab_eV": 0.27, "largest_move_of_an_atom_of_the_slab_Å": 0.53}}, "tests_of_the_method": {"The frozen removal energy in r²SCAN on a shifted 2×2 mesh": {"eV": 4.58, "difference_eV": 0.04, "difference_%": 0.9}, "The frozen removal energy in r²SCAN with harder or semicore PAW files at 600 eV": {"eV": 4.56, "difference_eV": 0.02, "difference_%": 0.5}}, "structure": {"about": "In Å, with atoms counted from 0.", "cell": [[10.752, 0.0, 0.0], [-5.376, 9.311, 0.0], [0.0, 0.0, 25.5]], "symbols": ["N", "N", "N", "N", "N", "N", "N", "N", "N", "N", "N", "N", "Al", "Al", "Al", "Al", "Al", "Al", "Al", "Al", "Al", "Al", "Al", "Al", "N", "N", "N", "N", "N", "N", "N", "N", "N", "N", "N", "N", "Al", "Al", "Al", "Al", "Al", "Al", "Al", "Al", "Al", "Al", "Al", "Al", "N", "N", "N", "N", "N", "N", "N", "N", "N", "N", "N", "N", "Al", "Al", "Al", "Al", "Al", "Al", "Al", "Al", "Al", "Al", "Al", "Al", "N", "N", "N", "N", "N", "N", "N", "N", "N", "N", "N", "N", "Al", "Al", "Al", "Al", "Al", "Al", "Al", "Al", "Al", "Al", "Al", "Al", "H", "H", "H", "H", "H", "H", "H", "H", "H", "N", "H", "H", "H", "N", "H", "H", "N", "H", "H", "N", "H", "H", "N", "H", "H", "N", "H", "H", "H", "N", "H", "H", "N", "H", "H", "H", "N", "H", "H", "N", "H", "H", "N", "H", "H", "N", "H", "H"], "positions": [[-0.896, 4.656, 3.023], [-0.897, 7.76, 3.023], [-3.583, 9.31, 3.023], [1.793, 3.106, 3.022], [1.793, 6.206, 3.022], [4.48, 1.552, 3.023], [4.478, 4.656, 3.022], [4.48, 7.759, 3.023], [7.169, 0.002, 3.022], [7.169, 3.103, 3.022], [-3.583, 6.209, 3.023], [9.854, 1.552, 3.022], [-1.755, 6.144, 3.587], [3.621, 0.063, 3.587], [0.896, 1.552, 3.617], [0.823, 4.656, 3.587], [0.896, 7.76, 3.617], [3.62, 3.04, 3.587], [3.62, 6.271, 3.587], [3.621, 9.248, 3.587], [6.199, 1.552, 3.587], [6.272, 4.656, 3.617], [6.199, 7.759, 3.587], [-1.755, 3.167, 3.587], [-1.792, 6.208, 5.482], [3.584, 0.0, 5.482], [0.896, 1.552, 5.482], [0.896, 4.656, 5.482], [0.896, 7.759, 5.482], [3.584, 3.104, 5.482], [3.584, 6.208, 5.482], [8.96, 0.0, 5.482], [6.272, 1.552, 5.482], [6.272, 4.656, 5.482], [-4.48, 7.759, 5.482], [-1.792, 3.104, 5.482], [-0.896, 4.656, 6.07], [-0.896, 7.759, 6.07], [1.792, 0.0, 6.07], [1.792, 3.104, 6.07], [1.792, 6.208, 6.07], [4.48, 1.552, 6.07], [4.48, 4.656, 6.07], [4.48, 7.759, 6.07], [7.168, 0.0, 6.07], [7.168, 3.104, 6.07], [-3.584, 6.208, 6.07], [-0.896, 1.552, 6.07], [-0.895, 4.654, 7.961], [-0.889, 7.757, 7.949], [1.79, 0.007, 7.949], [1.787, 3.103, 7.955], [1.794, 6.212, 7.955], [4.48, 1.554, 7.961], [4.483, 4.652, 7.955], [4.478, 7.759, 7.961], [1.788, 9.31, 7.956], [7.168, 3.108, 7.956], [7.162, 6.203, 7.949], [-0.892, 1.549, 7.956], [-1.798, 6.212, 8.554], [-1.793, 9.304, 8.554], [0.895, 1.554, 8.584], [0.903, 4.661, 8.568], [0.898, 7.759, 8.584], [3.576, 3.107, 8.568], [3.585, 6.199, 8.568], [8.954, 0.003, 8.568], [6.278, 1.556, 8.568], [6.271, 4.654, 8.584], [-4.473, 7.762, 8.554], [8.96, 3.097, 8.568], [-1.805, 6.212, 10.432], [-1.79, 9.298, 10.432], [0.896, 1.554, 10.466], [0.902, 4.675, 10.457], [0.897, 7.758, 10.466], [3.564, 3.099, 10.457], [3.598, 6.193, 10.456], [3.572, 9.308, 10.456], [6.275, 1.564, 10.456], [6.271, 4.655, 10.466], [-4.47, 7.768, 10.432], [-1.783, 3.095, 10.456], [-0.9, 4.665, 10.973], [-0.897, 7.749, 11.064], [1.801, 0.004, 11.064], [1.768, 3.11, 11.086], [1.81, 6.225, 11.086], [4.473, 1.544, 10.973], [4.486, 4.632, 11.085], [4.49, 7.758, 10.972], [7.154, 0.004, 11.09], [7.179, 3.113, 11.09], [7.159, 6.214, 11.064], [9.859, 1.538, 11.09], [-0.885, 7.759, 2.0], [1.787, 0.009, 2.0], [1.786, 3.095, 2.0], [1.787, 6.216, 2.0], [4.49, 4.656, 2.0], [1.787, 9.303, 2.0], [7.163, 3.113, 2.0], [7.163, 6.199, 2.0], [-0.886, 1.552, 2.0], [-0.942, 4.752, 12.904], [-0.872, 5.763, 13.175], [-1.846, 4.36, 13.213], [-0.163, 4.192, 13.273], [-0.852, 7.636, 12.929], [-0.023, 8.149, 13.241], [-1.62, 8.108, 13.401], [1.877, 0.102, 12.929], [-3.527, 8.513, 13.403], [1.019, 0.567, 13.24], [1.576, 3.164, 12.931], [1.888, 2.39, 13.51], [1.786, 4.036, 13.404], [1.949, 6.366, 12.932], [1.121, 6.491, 13.505], [2.592, 5.745, 13.411], [4.419, 1.467, 12.904], [4.514, 2.423, 13.271], [3.509, 1.022, 13.175], [5.21, 0.882, 13.215], [4.534, 4.438, 12.931], [3.669, 4.188, 13.398], [5.044, 5.098, 13.51], [4.584, 7.749, 12.904], [3.709, 7.353, 13.27], [5.425, 7.183, 13.174], [4.696, 8.727, 13.215], [7.0, 0.057, 12.937], [1.983, 8.586, 13.474], [7.173, 0.93, 13.421], [7.298, 3.223, 12.937], [6.437, 3.31, 13.469], [7.961, 2.637, 13.429], [7.035, 6.231, 12.929], [7.063, 5.257, 13.243], [-2.925, 6.661, 13.403], [9.891, 1.379, 12.937], [-0.358, 2.082, 13.471], [9.049, 1.096, 13.425]], "held_atoms": [0, 1, 2, 3, 4, 5, 6, 7, 8, 9, 10, 11, 12, 13, 14, 15, 16, 17, 18, 19, 20, 21, 22, 23, 24, 25, 26, 27, 28, 29, 30, 31, 32, 33, 34, 35, 36, 37, 38, 39, 40, 41, 42, 43, 44, 45, 46, 47, 96, 97, 98, 99, 100, 101, 102, 103, 104], "kicked_atoms": [132, 133, 134], "direction_of_the_kick": [0, 0, 1], "moves_of_over_0.2_Å_by_the_end_of_the_trial_at_5.31_eV": {"Al 92": [0.02, -0.03, -0.3], "H 106": [-0.06, -0.18, 0.17], "H 110": [0.21, -0.12, 0.09], "H 111": [0.23, 0.14, 0.2], "H 113": [0.18, 0.13, 0.09], "H 120": [0.12, 0.19, 0.02], "H 123": [0.04, 0.14, 0.15], "H 124": [0.0, 0.18, 0.31], "N 132": [-0.44, 0.17, 4.15], "H 133": [-0.24, 0.1, 3.77], "H 134": [0.08, 0.03, 3.88], "H 136": [-0.14, 0.21, -0.06], "H 137": [-0.46, -0.2, 0.18], "N 141": [-0.18, -0.06, 0.06], "H 142": [-0.32, -0.1, 0.19], "H 143": [-0.22, -0.14, -0.07]}}, "run_times": ["r²SCAN relaxation in VASP (144 atoms): 316 s on 32 vCPUs (AMD EPYC).", "single point in VASP (r²SCAN), 9 runs (141 to 144 atoms): 94 to 1,142 s each on 32 vCPUs (AMD EPYC, Intel Xeon).", "single points of a free atom or molecule in VASP, in several spin states (r²SCAN), 5 runs (3 atoms): 28 to 83 s each on 16 vCPUs (AMD EPYC, Intel Xeon).", "a leg of a r²SCAN trajectory in VASP, 4 runs (144 atoms): 2,006 to 4,712 s each on 32 vCPUs (AMD EPYC).", "single points in VASP (r²SCAN, r²SCAN+rVV10, PBEsol, RPBE), 2 runs (141 to 144 atoms): 96 to 153 s each on 32 vCPUs (Intel Xeon).", "single points of a free atom or molecule in VASP, in several spin states (r²SCAN, r²SCAN+rVV10, PBEsol, RPBE) (3 atoms): 47 s on 16 vCPUs (AMD EPYC).", "r²SCAN single point in VASP, with Bader's charges by critic2 (144 atoms): 103 s on 32 vCPUs (Intel Xeon).", "single points in VASP (r²SCAN, HSE06), 2 runs (141 to 144 atoms): 376 to 581 s each on 32 vCPUs (AMD EPYC).", "single points of a free atom or molecule in VASP, in several spin states (r²SCAN, HSE06) (3 atoms): 50 s on 16 vCPUs (AMD EPYC)."]}